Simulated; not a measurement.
{"formula": "C36H36Fe2O2S2Sn", "space_group": "P1", "property": "effective masses", "method": {"name": "r²SCAN+rVV10 without spin–orbit coupling or phonons, as the bare bands' conductivity masses, averaged over each edge's carriers at 300 K", "program": "The DFT code and BoltzTraP2 26.3.1"}, "notes": ["A carrier's mass is the harmonic mean over directions.", "The distance to the next band is the least at one k-point, among the states within 0.1 eV of the edge.", "A density-of-states mass gives the effective density of states at 300 K, and can lie under the conductivity mass where a band isn't parabolic.", "Spin–orbit coupling on its heavy atoms can change the masses markedly.", "Values are capped at 50 mₑ. A heavier mass is only rough, and the interpolation's noise can make it far too light.", "Coordinates of k are in the reciprocal axes of the conventional cell.", "The remaining notes are on the crystal's structure and ground state.", "In a crystal of molecules, the gap in r²SCAN+rVV10 was typically 35 to 45% narrower than by G₀W₀ in our tests."], "caution": "Some of these results are doubtful; see the notes after them.", "values": {"electron_mass_mₑ": 15, "electron_masses_by_direction_mₑ": {"at 13° from b": 7.1, "at 16° from a": 20, "at 17° from the normal to the ab plane": "over 50"}, "electron_density_of_states_mass_mₑ": 9.0, "effective_density_of_conduction_states_at_300_K_per_cm3": 6.8e+20, "conduction_bottom_at": "zone-boundary point k = (0, 0, 0.5)", "distance_to_the_next_conduction_band_eV": 0.04, "hole_mass_mₑ": "over 50", "hole_masses_by_direction_mₑ": {"along a": "over 50", "at 8° from c": "over 50", "at 4° from the normal to the ac plane": "over 50"}, "hole_density_of_states_mass_mₑ": 19, "effective_density_of_valence_states_at_300_K_per_cm3": 2e+21, "valence_top_at": "zone-boundary point k = (0.5, 0.5, 0)", "distance_to_the_next_valence_band_eV": 0.02}, "structure": {"cell": {"a": 7.497, "b": 10.729, "c": 10.691, "alpha": 64.36, "beta": 83.87, "gamma": 76.55}, "sites": [["Fe", "1a", -0.007, 0.0041, -0.0013], ["Fe", "1a", 0.3901, 0.1693, 0.3728], ["Sn", "1a", 0.1798, 0.2353, 0.681], ["H", "1a", 0.009, 0.1982, 0.4086], ["H", "1a", 0.1229, 0.5743, 0.8835], ["H", "1a", 0.1021, 0.7131, 0.0744], ["H", "1a", 0.1437, 0.378, 0.1713], ["H", "1a", 0.1693, 0.4653, 0.731], ["H", "1a", 0.188, 0.3123, 0.8911], ["H", "1a", 0.2218, 0.9374, 0.4774], ["H", "1a", 0.2555, 0.8307, 0.204], ["H", "1a", 0.3207, 0.0775, 0.0141], ["H", "1a", 0.3294, 0.593, 0.5651], ["H", "1a", 0.3846, 0.3483, 0.7836], ["H", "1a", 0.4365, 0.2253, 0.092], ["H", "1a", 0.4469, 0.5155, 0.9027], ["H", "1a", 0.4266, 0.5202, 0.0661], ["H", "1a", 0.4812, 0.9548, 0.2812], ["H", "1a", 0.462, 0.7803, 0.8978], ["H", "1a", 0.5061, 0.9735, 0.6335], ["H", "1a", 0.5496, 0.6917, 0.633], ["H", "1a", 0.5905, 0.3848, 0.0399], ["H", "1a", 0.6835, 0.3072, 0.2642], ["H", "1a", 0.6824, 0.5761, 0.2265], ["H", "1a", 0.6772, 0.1223, 0.8299], ["H", "1a", 0.6746, 0.892, 0.0743], ["H", "1a", 0.6863, 0.9352, 0.8028], ["H", "1a", 0.7562, 0.0278, 0.4254], ["H", "1a", 0.8249, 0.8024, 0.5682], ["H", "1a", 0.8151, 0.3552, 0.6451], ["H", "1a", 0.8451, 0.2966, 0.8701], ["H", "1a", 0.8409, 0.9279, 0.2636], ["H", "1a", 0.8589, 0.1988, 0.6173], ["H", "1a", 0.8988, 0.4173, 0.9866], ["H", "1a", 0.905, 0.6708, 0.2975], ["H", "1a", 0.9159, 0.3583, 0.4876], ["H", "1a", 0.9685, 0.6365, 0.6065], ["H", "1a", 0.9507, 0.1749, 0.1389], ["H", "1a", 0.9864, 0.7736, 0.443], ["C", "1a", 0.1236, 0.1701, 0.3491], ["C", "1a", 0.1329, 0.9083, 0.8826], ["C", "1a", 0.1475, 0.8121, 0.0269], ["C", "1a", 0.1951, 0.2652, 0.2234], ["C", "1a", 0.2056, 0.0302, 0.8584], ["C", "1a", 0.237, 0.355, 0.784], ["C", "1a", 0.2338, 0.0318, 0.3846], ["C", "1a", 0.2304, 0.8732, 0.094], ["C", "1a", 0.2654, 0.0051, 0.9918], ["C", "1a", 0.3497, 0.1849, 0.1814], ["C", "1a", 0.3731, 0.0411, 0.2812], ["C", "1a", 0.3998, 0.2074, 0.5436], ["C", "1a", 0.4573, 0.6076, 0.5088], ["C", "1a", 0.4593, 0.3146, 0.4201], ["C", "1a", 0.4984, 0.5712, 0.3977], ["C", "1a", 0.5204, 0.0771, 0.5566], ["C", "1a", 0.5252, 0.4964, 0.9923], ["C", "1a", 0.5821, 0.6632, 0.546], ["C", "1a", 0.6116, 0.2528, 0.3584], ["C", "1a", 0.6067, 0.7346, 0.8977], ["C", "1a", 0.6506, 0.1049, 0.4451], ["C", "1a", 0.6554, 0.5986, 0.3175], ["C", "1a", 0.6641, 0.5879, 0.9467], ["C", "1a", 0.7314, 0.1038, 0.9275], ["C", "1a", 0.7471, 0.6824, 0.4733], ["C", "1a", 0.7297, 0.9829, 0.0564], ["C", "1a", 0.7321, 0.8216, 0.8438], ["C", "1a", 0.7792, 0.6534, 0.3563], ["C", "1a", 0.8204, 0.1969, 0.9486], ["C", "1a", 0.8169, 1.0023, 0.1569], ["C", "1a", 0.8515, 0.531, 0.946], ["C", "1a", 0.8736, 0.1342, 0.0906], ["C", "1a", 0.8884, 0.728, 0.5238], ["C", "1a", 0.9093, 0.2929, 0.5983], ["C", "1a", 0.9168, 0.7629, 0.8382], ["C", "1a", 0.9784, 0.6177, 0.8905], ["O", "1a", 0.1767, 0.4963, 0.444], ["O", "1a", 0.2386, 0.7853, 0.7138], ["S", "1a", 0.0725, 0.8764, 0.7457], ["S", "1a", 0.3418, 0.4943, 0.3516]], "relaxed_in": "r²SCAN+rVV10", "starting_structure": "a measured one from the Crystallography Open Database"}, "ground_state": {"method": "r²SCAN+rVV10", "program": "dft", "energy_above_hull_meV_per_atom": 241, "magnetic_order": "none"}, "notes_on_the_results": {"notes": ["Electrons, whose edge lies at the zone-boundary point k = (0, 0, 0.5): 7.13 mₑ at 13° from b, 20.2 at 16° from a and 73 at 17° from the normal to the ab plane, with a harmonic mean of 14.7. Their density-of-states mass, with all bands and valleys, is 9.01 mₑ. At the edge's own wavevector, the next band lies 0.13 eV higher. Among the states within 0.1 eV of the edge, that vertical distance falls to about 0.04 eV.", "Holes, whose edge lies at the zone-boundary point k = (0.5, 0.5, 0): 58 mₑ along a, 980 at 8° from c and 4000 at 4° from the normal to the ac plane, with a harmonic mean of 160. Their density-of-states mass, with all bands and valleys, is 18.6 mₑ. At the edge's own wavevector, the next band lies 0.05 eV lower. Among the states within 0.1 eV of the edge, that vertical distance falls to about 0.02 eV.", "HSE06 puts the conduction bottom near k = (0.33, 0.25, −0.17), so the electrons' masses may differ from these.", "HSE06 puts the valence top near k = (0.33, 0.25, −0.17), so the holes' masses may differ from these."], "on_the_method": {"known_error": "We have no test on crystals of molecules or on bands as narrow as its electrons' and holes', whose masses depend strongly on the functional, and whose real carriers often hop as small polarons."}}, "run_times": {"this_property": ["r²SCAN+rVV10 single point with band energies, 5 runs (79 atoms, 12 k-points): from 27 s (bands at 1 k-point) to 4.8 min (bands at 213 k-points) on 16 vCPUs (Intel Xeon), summing to 13 min.", "BoltzTraP2, band interpolation and Boltzmann transport (79 atoms, 12 bands, 215 irreducible k-points): 3 s on 4 vCPUs (AMD EPYC).", "Together these used 3.4 vCPU-hours."]}}